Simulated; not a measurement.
{"formula": "Sr3InRhO6", "space_group": "R-3c", "property": "point defect", "of": {"defect": "N on O's site"}, "method": {"name": "HSE06 supercell at one k-point, with the atoms held where r²SCAN left them after a search in PBEsol, and corrected for its size", "program": "VASP 6.6.1, with our DFT code for the band gap and the permittivities, and pydefect 0.10.1 for the correction"}, "notes": ["Charges from +1 to −1 were calculated, in a supercell of 66 atoms whose images lie 9.6 Å apart. There, at one mean-value k-point, away from Γ, VASP relaxed nine defect structures with PBEsol, and then, with r²SCAN, the best at each charge that the defect held. A relaxation stops, often at its first step in the second functional, once it is predicted to gain under 4 meV more in the first or 8 meV in the second, and that gain is counted. One that runs out of steps may have up to 50 meV left. The size correction (after Kumagai and Oba) uses a static permittivity of 12.1 to 13.8 by axis.", "Only the nearest neighbours are listed, so longer bonds may be left out.", "In such a compound of Rh, HSE06's gap may be too wide as well as too narrow, and the levels' depths err with it.", "The remaining notes are on the crystal's structure and ground state.", "The gap of an oxide of Zn, Cd, In or tetravalent Sn in r²SCAN is often half the real one."], "structure": {"cell": {"a": 9.631, "c": 11.425}, "sites": [["Sr", "18e", 0.3694, 0, 0.25], ["In", "6a", 0, 0, 0.25], ["Rh", "6b", 0, 0, 0], ["O", "36f", 0.0206, 0.1748, 0.385]], "relaxed_in": "r²SCAN", "starting_structure": "a calculated one from the Materials Project"}, "values": {"host_band_gap_eV": 3.32, "stable_charges": [0, -1], "transition_levels": [{"charges": "0/-1", "above_valence_band_eV": 1.62, "below_conduction_band_eV": 1.7}]}, "ground_state": {"method": "r²SCAN", "program": "our DFT code", "energy_above_hull_meV_per_atom": 0, "magnetic_order": "none"}, "notes_on_the_results": {"notes": ["VASP then ran HSE06 on two of the defect's structures and on the perfect cell, with the atoms held. Those are the states that were stable in r²SCAN or might become so, and the hybrid hasn't tested any other charge. The valence-band top is the perfect cell's highest level, moved by r²SCAN's step from its k-point to the true top, and the gap of 3.3 eV is HSE06's by our DFT code.", "As the Fermi level rises through the gap, the defect's charge goes from 0 to −1. (0/−1) lies 1.62 eV above the valence-band top and 1.70 eV below the conduction-band bottom. No positive state was found to be stable in the gap.", "Counting from the valence-band top, the study from r²SCAN's energies, in the same gap, has (0/−1) at 1.76 eV.", "At a charge of −1, it has 1 Rh at 2.05 Å, 1 In at 2.16 Å and 4 Sr at 2.49 to 2.65 Å, where O had 1 Rh at 2.06 Å, 1 In at 2.22 Å and 4 Sr at 2.51 to 2.69 Å. At a charge of 0, with one unpaired electron and 90% of the atoms' spin on one N and one Rh, it has 1 Rh at 1.93 Å, 1 In at 2.23 Å and 4 Sr at 2.62 to 2.73 Å, where O had 1 Rh at 2.06 Å, 1 In at 2.22 Å and 4 Sr at 2.51 to 2.69 Å."], "on_the_method": {"known_error": "Only two deep acceptors' levels were checked, which were 0.06 and 0.13 eV deeper than measured."}}, "run_times": {"this_property": ["Our DFT code, r²SCAN single point (22 atoms, 32 k-points): 10 s on 4 vCPUs (AMD EPYC).", "Our DFT code, HSE06 single point (22 atoms, 32 k-points): 38 s on 16 vCPUs (AMD EPYC).", "Our DFT code, r²SCAN single point with band energies (22 atoms, 54 k-points, bands at 4 k-points): 15 s on 4 vCPUs (AMD EPYC).", "Our DFT code, r²SCAN DFPT Γ-point phonons, permittivity and Born charges with their ground state (22 atoms, 54 k-points, further k-points of its own for the field's response): 60 s on 16 vCPUs (AMD EPYC).", "pydefect, finite-size charge corrections, 9 runs: 1 to 3 s each on 4 vCPUs (AMD EPYC), summing to 18 s.", "Its runs, timed or not, include those on the perfect crystal, and the semilocal search for the defect's structures."]}}